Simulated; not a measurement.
{"formula": "BaZnF6", "space_group": "R-3m", "property": "magnetic ordering temperature, exchange couplings and magnons", "method": {"name": "r²SCAN linear response, with a classical Monte Carlo", "program": "The DFT code and UppASD 6.0.2", "known_error": "Our tests had too few crystals with such spins to give its error."}, "notes": ["The spins are turned slightly, with all the electrons free to relax, and the energy is mapped on E = −Σ J e·e over pairs of unit vectors, so a positive J favours parallel spins.", "The response is on a k-mesh of 108 points, with 332 empty bands and a smearing of 0.05 eV.", "The Curie–Weiss temperature is much rougher than an ordering temperature, and can have the wrong sign where couplings compete.", "The remaining notes are on the crystal's structure and ground state.", "r²SCAN can choose the wrong magnetic order, or give one to a crystal that really has none."], "caution": "Some of these results are doubtful; see the notes after them.", "structure": {"cell": {"a": 7.42, "c": 7.068}, "sites": [["Ba", "3a", 0, 0, 0], ["Zn", "3b", 0, 0, 0.5], ["F", "18h", 0.1158, 0.8842, 0.661]], "relaxed_in": "r²SCAN", "starting_structure": "a calculated one from the Alexandria database"}, "values": {"neel_temperature_K": null}, "ground_state": {"method": "r²SCAN", "program": "dft", "energy_above_hull_meV_per_atom": 75, "magnetic_order": "antiferromagnetic"}, "notes_on_the_results": {"notes": ["None of the figures below is given as a value, since its spins lie on molecules or small clusters, whose atoms turn together, and the model takes each atom for a spin of its own.", "In this calculation it is an insulator, with a gap of 0.44 eV. That is judged on a k-mesh, between whose points so narrow a gap may close. Its spins are Zn 0.49 and F 0.24 μB, as the DFT code shares out the whole cell's spin among its atoms, which gives them much of what they induce around them.", "The chief couplings in meV, each with the first atom's number of such neighbours and how their spins lie: Zn–F +108.7 (6 at 1.87 Å, parallel); F–F +1.4 (2 at 2.58 Å, parallel), −0.35 (2 at 2.72 Å, parallel), +4.8 (1 at 2.77 Å, opposed), +1.7 (2 at 2.80 Å, half opposed), −0.24 (4 at 3.38 Å, half opposed), +26.5 (1 at 3.75 Å, parallel).", "All of one atom's couplings add up to: Zn +669, F +135 meV. In such a sum each counts as positive where it favours this order. The model fades them out between 7 and 14 Å, and each sum is of the faded ones, though the chief couplings are given whole. In the model, parallel spins lie 0.39 meV per spin above this order, with the structure held.", "This order isn't quite stable in the model, but cooling it in UppASD finds nothing that is lower by a thousandth of its energy.", "In a classical Monte Carlo (UppASD) it is disordered even at a twenty-fifth of the 1110 K of mean field, so no ordering temperature or magnons are given. Its couplings of over a twentieth of the strongest join the spins only into small groups. The Curie–Weiss temperature is +1050 K for these classical spins.", "With the same couplings, quantum spins that all had one S would have mean-field and Curie–Weiss temperatures (S + 1)/S times as large as these classical ones. But the model's moments differ in size, and if the real spins do too, no such factor holds.", "The remaining notes are on the crystal's structure and ground state.", "In r²SCAN, a gap as narrow as this crystal's is often half the real one, or less."]}, "run_times": {"this_property": ["r²SCAN single point (32 atoms, 49 k-points, spin-polarised, light settings): 11 s on 16 vCPUs (AMD EPYC).", "r²SCAN single point with exchange couplings (32 atoms, 108 k-points, spin-polarised): 48 min on 16 vCPUs (AMD EPYC).", "UppASD, classical Heisenberg Monte Carlo temperature scan with the model's ground state and spin waves (28 spins and 9,868 couplings per cell, supercells of some thousands of spins): 22 s on 16 vCPUs (AMD EPYC).", "Together these used 13 vCPU-hours."]}}